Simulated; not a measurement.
{"formula": "Bi2Fe4O9", "space_group": "Pbam", "property": "surface energy and band edges", "of": {"face": "(1 1 0)", "terminations": ["2 O, with Bi2Fe2O2 at 0.96 Å beneath it as cut", "2 O, with Fe at 0.20 Å beneath it as cut"]}, "method": {"name": "r²SCAN+U (U = 2.5 eV on Fe) on a slab", "program": "dft"}, "notes": ["The cut breaks 5.7 Fe–O (1.82 to 2.02 Å) and 2.8 Bi–O (2.18 to 2.48 Å) bonds per nm², for the two new faces together.", "The slab's two sides differ, so its energy and stress are their means, and any pair of numbers is in the order of the terminations.", "With a U, the d or f electrons at a face may have several states, and no other was sought.", "The slab is bare and stoichiometric. A learned potential (PET-OMat) chose its cut.", "The values leave out spin–orbit coupling.", "The remaining notes are on the crystal's structure and ground state.", "A non-collinear magnetic order, of which none was calculated, may be lower.", "In our tests on oxides, the gap in r²SCAN with a U missed measured ones by 0.5 eV on average, and was about as often too wide as too narrow.", "r²SCAN+U can choose the wrong magnetic order, or give one to a crystal that really has none."], "caution": "Some of these results are doubtful; see the notes after them.", "structure": {"cell": {"a": 8.036, "b": 8.462, "c": 6.036}, "sites": [["Bi", "4g", 0.1796, 0.3245, 0], ["Fe", "4e", 0, 0, 0.2592], ["Fe", "4h", 0.1474, 0.6638, 0.5], ["O", "2d", 0, 0.5, 0.5], ["O", "4g", 0.1503, 0.0692, 0], ["O", "4h", 0.134, 0.0931, 0.5], ["O", "8i", 0.1304, 0.7938, 0.2415]], "relaxed_in": "r²SCAN+U (U = 2.5 eV on Fe)", "starting_structure": "a measured one from the Crystallography Open Database", "slab": {"atoms": 180, "thickness_A": 17.5, "surface_cell": {"a": 12.07, "b": 13.14, "gamma": 117.3}}}, "values": {"mean_surface_energy_J_per_m2": null, "ionisation_energy_eV": null, "electron_affinity_eV": null}, "ground_state": {"method": "r²SCAN+U", "program": "dft", "energy_above_hull_meV_per_atom": 0, "magnetic_order": "antiferromagnetic"}, "notes_on_the_results": {"notes": ["As cut, the slab has an electric field inside, from a polar cut or from charge that passes between its sides, and it wasn't relaxed. Another termination of this face needn't have one. Such a field tilts a slab's levels, and makes its energy depend on its thickness. So its figures are unreliable, and none is given as a value.", "The remaining notes are on the crystal's structure and ground state.", "In its magnetic order, a distortion shifts atoms by up to 0.01 Å, which is averaged out in the structure that is given."], "on_the_method": {"known_error": "None applies, since it gives no value."}}, "run_times": {"this_property": ["The learned potential PET-OMat, first guess at the structure, which DFT may not use (60 atoms): 15 s on 4 vCPUs (AMD EPYC).", "The learned potential PET-OMat, screening and relaxations of candidate slabs, 8 runs: from 9 s (at most 96 atoms) to 20 min (at most 200 atoms, 11 faces) on 16 vCPUs, summing to 37 min.", "r²SCAN+U relaxation in a fixed cell, 4 runs (4 k-points, spin-polarised, cell with vacuum): from 3.4 min (120 atoms, 6 steps) to 8.0 min (180 atoms, 6 steps) on 16 vCPUs (AMD EPYC), summing to 24 min.", "r²SCAN+U single point, 12 runs (spin-polarised): from 24 s (60 atoms, 12 k-points) to 6.6 min (180 atoms, 6 k-points, cell with vacuum) on 16 vCPUs, summing to 34 min.", "r²SCAN+U single point, 6 runs (spin-polarised): from 3.4 min (180 atoms, 4 k-points, cell with vacuum) to 1.7 h (180 atoms, 28 k-points, cell with vacuum) on 32 vCPUs, summing to 3.0 h.", "r²SCAN+U single point with band energies, 3 runs (spin-polarised): from 18 s (60 atoms, 8 k-points, bands at 1 k-point) to 16 min (180 atoms, 6 k-points, bands at 14 k-points, cell with vacuum) on 16 vCPUs (AMD EPYC), summing to 31 min.", "HSE06 single point with band energies (60 atoms, 6 k-points, bands at 1 k-point, spin-polarised): 1.9 min on 32 vCPUs (AMD EPYC).", "HSE06 single point, 2 runs (120 atoms, spin-polarised, cell with vacuum): 3.3 h (4 k-points) and 3.9 h (2 k-points) on 32 vCPUs.", "Together these used 360 vCPU-hours.", "These runs were for 5 cuts of its faces together."]}}